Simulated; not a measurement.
{"formula": "KTl4Np3O12", "space_group": "Im-3m", "property": "magnetic ground state among collinear orders", "method": {"name": "r²SCAN", "program": "dft", "known_error": "On compounds of Ce, Yb and the actinides in our tests, it told rightly whether a magnet has a net moment or is an antiferromagnet in 29 of 41, and gave moments to 30 of 43 that have no magnetic order."}, "notes": ["The moments are spins alone, and a site's is that within a sphere whose radius is about 0.4 of its atom's shortest bond.", "The values with spin–orbit coupling rest on a further run, with no atom moved and the spins started along c. All the others leave it out. A small change in an actinide's spin doesn't show that the coupling matters little.", "A partly filled 5f shell has several states in r²SCAN, and a calculation can end in one that is up to 0.1 eV per atom above the lowest, with another gap and another ranking of the magnetic orders.", "The moments on neptunium are the spins alone, without the orbital moment, which opposes the spin and is usually as large or larger. The real moments on neptunium, and their order, may be quite different, or they may vanish.", "r²SCAN can give a metal moments that are too large, or that the real one lacks, and can choose the wrong order."], "caution": "Some of these results are doubtful; see the notes after them.", "structure": {"cell": {"a": 8.749}, "sites": [["K", "2a", 0, 0, 0], ["Tl", "8c", 0.25, 0.25, 0.25], ["Np", "6b", 0, 0.5, 0.5], ["O", "12d", 0.25, 0, 0.5], ["O", "12e", 0.2895, 0, 0]], "relaxed_in": "r²SCAN", "starting_structure": "a calculated one from the Alexandria database"}, "values": {"magnetic_order": "antiferromagnetic", "kind_of_order_is_decided_in_this_method": false, "net_moment_μB_per_formula_unit": 0.0, "site_moments_μB": {"Np": [0.61, -0.61]}, "with_spin_orbit": {"sizes_of_spin_moments_μB": {"Np": 0.55}}, "without_it_on_the_same_k_points": {"sizes_of_spin_moments_μB": {"Np": 0.61}}, "list_of_orders": [{"order": "the ground state's order (spins opposed in all of the Np–Np pairs at 4.37 Å)", "energy_meV_per_magnetic_atom": -3.2}, {"order": "spins opposed in 2/3 of the Np–Np pairs at 4.37 Å", "energy_meV_per_magnetic_atom": -1.0}, {"order": "parallel spins", "energy_meV_per_magnetic_atom": 0}, {"order": "spins opposed in 1/3 of the Np–Np pairs at 4.37 Å", "energy_meV_per_magnetic_atom": 1.6}]}, "ground_state": {"method": "r²SCAN", "program": "dft", "energy_above_hull_meV_per_atom": 37}, "notes_on_the_results": {"notes": ["By their coarse meshes of k-points, the list's energies can be several meV off.", "The magnetic order is undecided, since the lowest states are too close to rank with confidence. One of them has a net moment of 0.6 μB per formula unit, and the values are for another. Spins are opposed in all of the Np–Np pairs at 4.37 Å and in none at 6.19 Å. The spins form alternating (111) layers, 2.5 Å apart. The pairs that O bridges at over 140° are Np–O–Np at 4.37 Å (180°), all opposed.", "This is the lowest state found from 13 collinear starts. The list's distances and energies, per Np, are from rougher runs with fewer k-points, on the structure relaxed from parallel spins. With the full k-points, and relaxed only where that promised a gain, this state lies 3.1 meV per Np below parallel spins. Relaxing this order promised next to no gain, so its structure is the one to which the parallel start relaxed. The list leaves out the state without moments, which lies at +297.", "The ground state's Fermi level lies less than 0.1 eV above a gap of about 0.5 eV, with 4 electrons between them for every 40 atoms, and less than 0.1 eV below a gap of about 1.2 eV, with 2 holes between them for every 40 atoms. r²SCAN puts the filled 5f levels of neptunium too high and the empty ones too low, which can close a gap. Such salts are usually insulators, so the real crystal may well have a gap."]}}